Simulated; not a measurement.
{"formula": "FeSc2PuO8", "space_group": "Cmmm", "property": "magnetic ground state among collinear orders", "method": {"name": "r²SCAN+U (U = 2.5 eV on Fe and 1 eV on Pu)", "program": "dft", "known_error": "On oxides and halides with a U in our tests, it told rightly whether a magnet has a net moment or is an antiferromagnet in 158 of 184, missed measured ordered moments by 0.3 μB on average, and gave an order to 10 of 11 that really have none."}, "notes": ["The moments are spins alone, and a site's is that within a sphere whose radius is about 0.4 of its atom's shortest bond.", "A label such as O1 counts that element's sites, in the structure's order.", "The values with spin–orbit coupling rest on a further run, with no atom moved and the spins started along c. All the others leave it out. A small change in an actinide's spin doesn't show that the coupling matters little.", "The moments on plutonium are the spins alone, without the orbital moment, which opposes the spin and is usually as large or larger. The real moments on plutonium, and their order, may be quite different, or they may vanish.", "In our tests on oxides, the gap in r²SCAN with a U missed measured ones by 0.5 eV on average, and was about as often too wide as too narrow.", "With spin–orbit coupling a gap in r²SCAN+U is usually too narrow, so it needn't be nearer the real one than the gap without."], "caution": "Some of these results are doubtful; see the notes after them.", "values": {"magnetic_order": "antiferromagnetic", "kind_of_order_is_decided_in_this_method": true, "net_moment_μB_per_formula_unit": 0.0, "site_moments_μB": {"Fe": [3.93, -3.93], "Pu": [1.32, -1.32], "O1": [0.1, -0.1], "O2": [0.07, -0.07]}, "with_spin_orbit": {"sizes_of_spin_moments_μB": {"Fe": 3.93, "Pu": 1.19}}, "without_it_on_the_same_k_points": {"sizes_of_spin_moments_μB": {"Fe": 3.93, "Pu": 1.32}}, "list_of_orders": [{"order": "the ground state's order (spins opposed in none of the Fe–Pu pairs at 3.21 Å and half of the Fe–Fe pairs at 4.76 Å)", "energy_meV_per_magnetic_atom": -1.0}, {"order": "parallel spins", "energy_meV_per_magnetic_atom": 0}, {"order": "spins opposed in none of the Fe–Pu pairs at 3.21 Å and all of the Fe–Fe pairs at 4.76 Å", "energy_meV_per_magnetic_atom": 1.0}, {"order": "spins opposed in all of the Fe–Pu pairs at 3.21 Å and half of the Fe–Fe pairs at 4.76 Å", "energy_meV_per_magnetic_atom": 20}, {"order": "Fe opposed to Pu (spins opposed in all of the Fe–Pu pairs at 3.21 Å and none of the Fe–Fe pairs at 4.76 Å)", "energy_meV_per_magnetic_atom": 26}]}, "structure": {"cell": {"a": 6.587, "b": 6.871, "c": 6.424}, "sites": [["Fe", "2a", 0, 0, 0], ["Sc", "4l", 0, 0.5, 0.2327], ["Pu", "2d", 0, 0, 0.5], ["O", "4g", 0.2944, 0, 0], ["O", "4h", 0.2989, 0, 0.5], ["O", "8n", 0, 0.1888, 0.2587]], "relaxed_in": "r²SCAN+U (U = 2.5 eV on Fe and 1 eV on Pu)", "starting_structure": "a calculated one from the Alexandria database"}, "ground_state": {"method": "r²SCAN+U", "program": "dft", "energy_above_hull_meV_per_atom": 134}, "notes_on_the_results": {"notes": ["By their coarse meshes of k-points, the list's energies can be several meV off.", "Spins are parallel out to 3.21 Å, and opposed in half of the Fe–Fe pairs at 4.76 Å and in half of the Pu–Pu pairs at 4.76 Å. The spins form alternating (110) layers, 4.8 Å apart.", "This is the lowest state found from ten collinear starts. The list's distances and energies, per Fe or Pu atom, are from rougher runs with fewer k-points, on the structure relaxed from parallel spins. With the full k-points, and relaxed only where that promised a gain, this state lies 1.0 meV per Fe or Pu atom below parallel spins. Relaxing this order promised next to no gain, so its structure is the one to which the parallel start relaxed. The list leaves out further states, from +11.2 up.", "The electrons with a U may settle in several states, and this is the lowest that a search found in this cell."]}}